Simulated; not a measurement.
{"formula": "Mn3Co", "space_group": "Immm", "property": "optical response and colour of a metal", "method": {"name": "r²SCAN", "program": "dft", "known_error": "In our tests on 21 metals, its reflectance near 633 nm missed the measured one by 4 percentage points in the median, but by 19 to 28 in copper, TiN and AuAl₂, and in an earlier test by 38 in VN."}, "notes": ["The spectrum is that of independent particles, without local fields or spin–orbit coupling. The free electrons' damping isn't calculated, but taken as 0.1 eV. The transitions between bands are smeared by 0.1 eV, and their lifetimes, which would smooth peaks and dips, are left out.", "A reflectance is a flat surface's at normal incidence, and the colour is that of its mirror reflection in daylight. They and ε are means over polarisations. The film is free-standing and has that mean ε, and the sunlight is AM1.5G. The sphere is far smaller than the wavelength, and a value for a range is a mean over photon energy. The dip is the lowest clear local minimum from 390 to 750 nm, and its place is only rough.", "These are the figures of the magnetic order that is given, and can change much with that order. The plasma energy and colour can be far off if the moments are false.", "The lowest plasmon is taken as the first energy at which ε₁ rises through zero with an ε₂ under 2, or under 5 if that zero is sharp. The strongest peak of energy loss can lie far higher. Over 8 eV ε₁ often grazes zero, so the plasmon can be many eV wide, and another zero could have counted. Its energy hasn't been tested against measurement.", "The remaining notes are on the crystal's structure and ground state.", "r²SCAN puts the magnetic metals Cr, Fe and Co too low in energy beside many of their compounds, so one that has been made can seem unstable, most of all where that element is among its competing phases.", "r²SCAN can give a metal moments that are too large, or that the real one lacks, and can choose the wrong order.", "r²SCAN's large moments on Mn made several metals' volumes over 5% too large in our tests."], "caution": "The crystal's structure or ground state is in some doubt; see the notes after the results.", "structure": {"cell": {"a": 3.097, "b": 4.117, "c": 8.114}, "sites": [["Mn", "2a", 0, 0, 0], ["Mn", "4j", 0.5, 0, 0.2535], ["Co", "2c", 0.5, 0.5, 0]], "relaxed_in": "r²SCAN", "starting_structure": "a calculated one from the Alexandria database"}, "values": {"unscreened_plasma_energy_of_free_electrons_eV": 3.08, "least_unscreened_plasma_energy_over_polarisations_eV": 2.7, "polarisation_of_plasmon_and_onset": "along a", "lowest_plasmon_eV": 14.61, "interband_onset_eV": null, "reflectance_percent": {"450 nm": 54, "550 nm": 55, "633 nm": 52, "650 nm": 51}, "permittivity_at_633_nm": {"ε1": 12, "ε2": 23}, "dip_in_reflectance": {"wavelength_nm": 740, "reflectance_percent": 49}, "interband_ε2": {"0.5 eV": 41, "0.75 eV": 27, "1 eV": 24, "1.25 eV": 26, "1.5 eV": 24, "2 eV": 24, "3 eV": 18, "5 eV": 8.5}, "colour_CIELAB": {"L*": 79, "a*": -4, "b*": 1, "C*": 4}, "sunlight_absorbed_by_an_opaque_piece_percent": 46, "daylight_through_a_10_nm_film_percent": 16, "width_of_hyperbolic_range_eV": 0.0, "absorption_of_a_small_sphere_in_water_um2_per_um3": {"400 to 700 nm": 11, "700 to 1350 nm": 4.4}, "mean_interband_ε2_from_800_to_2500_nm": 27}, "ground_state": {"method": "r²SCAN", "program": "dft", "energy_above_hull_meV_per_atom": 46, "magnetic_order": "antiferromagnetic"}, "notes_on_the_results": {"notes": ["The free electrons' plasma energy is 3.08 eV (3.5 along a, 2.7 along b and 3.0 along c). The plasmon is given for light polarised along a, where the crystal conducts best. That polarisation's ε₁ first rises through zero at 0.55 eV, but with an ε₂ of 21 that is too damped to count as a plasmon. The lowest zero that is sharp, or has little loss, is the plasmon at 14.61 eV.", "Up to 8 eV, the mean ε₂ of the transitions between bands has a local peak of 28 at 2.3 eV. For light polarised along a, the ε₂ of the transitions between bands is already over 1 at 0.3 eV, the lowest energy that is looked at, so no onset is given. A clear window, in which it stays under 1 just above the plasmon, is looked for only where the plasmon lies under 5 eV.", "At 633 nm, depending on the polarisation, it reflects 52% along a, 54% along b and 50% along c, a contrast of 4 points.", "The absorption of a small sphere of it in water has no strong, clear peak between 0.5 and 5 eV, but rises to 62 μm² per μm³ by 5 eV. The sphere's plasmon needs ε₁ near −3.5 and a small ε₂.", "From 2.62 eV to 3.28 eV, ε₁ is negative for one polarisation and positive for another, and that is the widest of several such stretches. But to count as hyperbolic it has to be larger in size than ε₂ in both, and no such range is 0.05 eV wide. Within that stretch it comes nearest at 2.83 eV, where ε is −0.08 + 19i along a, −2.4 + 17i along b and 2.6 + 18i along c.", "The remaining notes are on the crystal's structure and ground state.", "The crystal's relaxation moved far from the starting structure.", "The crystal's relaxation began in space group Imm2 with 4 atoms in the primitive cell, and ended within 0.03 Å of the higher symmetry of space group Immm."]}, "run_times": {"this_property": ["r²SCAN single point with independent-particle optics (8 atoms, 864 k-points, 432-point k-mesh for the optics, 137 bands, k·p interpolation between the k-points, spin-polarised): 2.9 min on 16 vCPUs (Intel Xeon)."]}}